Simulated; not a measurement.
{"formula": "C4H14Br2N2O", "space_group": "C2/c", "property": "relaxed structure and formation energy", "method": {"name": "r²SCAN+rVV10", "program": "dft", "known_error": "On molecular and organic crystals with hydrogen in our tests, none with a Hubbard U, it put 14 formation energies 0.1 eV per atom below their measured enthalpies, and made volumes 5% too small, on average. Its competing phases and elements may have used any of our builds. Put on one zero, their energies agreed within 0.13 meV per atom in nine of ten, but about one magnetic run in fifty ended in another state."}, "notes": ["The hull is built from a list of measured and predicted phases of these elements, in the same method. Most of those were relaxed by a learned potential and then loosely by DFT, which in a few left the potential's cell as it was.", "The formation energy leaves out zero-point energy, which matters with so much hydrogen, and in our tests those of compounds rich in N–H bonds lay 0.06 to 0.19 eV per atom below their measured enthalpies.", "The cohesive energy is relative to free atoms, and not to free molecules.", "An organic compound can lie far above the hull and still keep, since its bonds change only over high barriers.", "The groups are judged by their atoms' distances, and leave out bonds to metals.", "A label such as C1 counts that element's sites, in the structure's order.", "The formation energy is relative to graphite, H₂ molecules, O₂ molecules, N₂ molecules and solid Br₂.", "Our list of phases has no other structure of this formula, so none was compared.", "In a crystal of molecules, the gap in r²SCAN+rVV10 was typically 35 to 45% narrower than by G₀W₀ in our tests."], "values": {"formation_energy_eV_per_atom": -0.407, "energy_above_hull_meV_per_atom": 101, "cohesive_energy_eV_per_atom": 3.84, "band_gap_eV": 5.25, "gap_is_direct": true, "least_direct_gap_eV": 5.25, "density_g_per_cm3": 2.07, "volume_Å3_per_atom": 9.29, "magnetic_order": "none", "covalent_groups_of_non_metals_per_formula_unit": {"C4H12N2": 1, "H2O": 1}, "dimensions_of_bonding": 0, "is_polar": false, "nearest_neighbours_Å": {"H–O": 0.97, "H–N": 1.03, "C–H": 1.09, "H–Br": 2.26}, "neighbours": {"C1 and C2": "2 H at 1.09 Å (109 to 110° apart), 1 N at 1.49 Å and 1 C at 1.51 Å (N–C–C 110°)", "H1": "1 O at 0.97 Å, facing 1 Br at 2.46 Å (O–H···Br 161°)", "H2, H4, H5 and H7": "1 C at 1.09 Å", "H3": "1 N at 1.03 Å, facing 1 O at 2.38 Å (N–H···O 114°)", "H6": "1 N at 1.04 Å, facing 1 Br at 2.26 Å (N–H···Br 162°)", "O": "2 H at 0.97 Å (102° apart)", "N": "2 H at 1.03 and 1.04 Å (107° apart) and 2 C at 1.49 Å (C–N–C 111°)", "Br": "1 H at 2.26 Å"}, "lowest_mixture_of_other_formulas": [{"formula": "NH4Br", "space_group": "P-43m", "share_of_atoms": 0.522, "formation_energy_eV_per_atom": -0.6, "structure_is_from": "the Materials Project"}, {"formula": "CH4", "space_group": "I-43m", "share_of_atoms": 0.217, "formation_energy_eV_per_atom": -0.258, "structure_is_from": "the Materials Project"}, {"formula": "H2O", "space_group": "R-3", "share_of_atoms": 0.13, "formation_energy_eV_per_atom": -1.067, "structure_is_from": "the Materials Project"}, {"formula": "C", "share_of_atoms": 0.13}], "energy_above_that_mixture_meV_per_atom": 101}, "measured": ["Measured at 295 K: a = 11.483 Å, b = 5.905 Å, c = 13.937 Å and β = 108.39° (Bujak, Crystal Growth & Design, 2015; COD 4512621). The relaxed volume is 4.7% smaller. In the measured cell, the relaxed fractional coordinates put every atom but H within 0.07 Å of its measured place, and every H within 0.19 Å. A measured place of H is often rough, above all where it was found with X-rays, which hardly see H and put it too near the atom that it is bonded to.", "Measured: volume 9.75 Å³/atom (295 K, diffraction)."], "structure": {"cell": {"a": 11.438, "b": 5.717, "c": 13.856, "beta": 109.39}, "sites": [["C", "8f", 0.1525, 0.0801, 0.4837], ["C", "8f", 0.2243, 0.4489, 0.4322], ["H", "8f", 0.0491, 0.2159, 0.7243], ["H", "8f", 0.0866, 0.1767, 0.5102], ["H", "8f", 0.0825, 0.2378, 0.342], ["H", "8f", 0.1131, 0.0891, 0.9542], ["H", "8f", 0.1578, 0.457, 0.9589], ["H", "8f", 0.2233, 0.1232, 0.3639], ["H", "8f", 0.2365, 0.4608, 0.8669], ["O", "4e", 0, 0.891, 0.25], ["N", "8f", 0.168, 0.216, 0.3972], ["Br", "8f", 0.1154, 0.4273, 0.1577]], "relaxed_in": "r²SCAN+rVV10", "before_relaxation": {"source": "a measured one from the Crystallography Open Database", "space_group": "C2/c", "cell": {"a": 11.483, "b": 5.905, "c": 13.937, "beta": 108.39}, "sites": [["C", "8f", 0.1535, 0.0848, 0.4851], ["C", "8f", 0.2252, 0.4395, 0.431], ["H", "8f", 0.041, 0.206, 0.725], ["H", "8f", 0.0953, 0.1636, 0.5107], ["H", "8f", 0.0975, 0.2299, 0.3504], ["H", "8f", 0.1205, 0.0641, 0.9624], ["H", "8f", 0.1692, 0.4704, 0.9548], ["H", "8f", 0.2199, 0.134, 0.372], ["H", "8f", 0.2382, 0.4829, 0.8739], ["O", "4e", 0, 0.8822, 0.25], ["N", "8f", 0.1706, 0.213, 0.3987], ["Br", "8f", 0.1163, 0.4164, 0.1571]]}}, "notes_on_the_results": {"notes": ["DFT reaches this structure both by itself and after a learned potential has taken the relaxation's first steps. No distortion of lower symmetry was looked for, except any that an order of spins or orbitals brings, so the crystal may be unstable against one.", "The strongest bonds, judged by their lengths, form separate C₄H₁₂N₂ and H₂O groups and single Br atoms, and the shortest contact between those is H–H at 2.16 Å. That joins two of one kind of part, and not parts of different kinds. Between atoms other than H it is O–N at 2.95 Å.", "The relaxed crystal is itself among the listed phases, and the Materials Project or the COD lists a sample in its space group.", "No moments survive from a start with parallel spins.", "The band gap is direct, at Γ. The valence bands are as high at a point near k = (0, 0.17, 0), to within 0.01 eV. Here k is in the reciprocal axes of the conventional cell."]}, "run_times": {"relaxation_and_ground_state": ["The learned potential PET-MAD, first guess at the structure, which DFT may not use (46 atoms): 4.5 min on 4 vCPUs (AMD EPYC).", "r²SCAN+rVV10 single point, 2 runs (46 atoms, 24 k-points, spin-polarised): 10 s each on 16 vCPUs (AMD EPYC).", "r²SCAN+rVV10 relaxation, 4 runs (46 atoms): from 11 s (15 k-points, 9 steps) to 14 s (120 k-points, 2 steps) on 16 vCPUs (AMD EPYC), summing to 52 s.", "r²SCAN+rVV10 single point with band energies, 2 runs (46 atoms, 24 k-points): 8 s (bands at 15 k-points) and 16 s (bands at 65 k-points) on 16 vCPUs (AMD EPYC).", "Together these used 44 vCPU-minutes."]}}